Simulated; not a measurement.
{"formula": "NaAl2O2(PO4)", "space_group": "C2/c", "property": "effective masses", "method": {"name": "r²SCAN without spin–orbit coupling or phonons, as the bare bands' conductivity masses, averaged over each edge's carriers at 300 K", "program": "The DFT code and BoltzTraP2 26.3.1", "known_error": "We have no test on bands as narrow as its holes', whose masses depend strongly on the functional, and whose real carriers often hop as small polarons, while in our tests the electrons' masses of 12 semiconductors were 8% off HSE06's."}, "notes": ["A carrier's mass is the harmonic mean over directions.", "The distance to the next band is the least at one k-point, among the states within 0.1 eV of the edge.", "A density-of-states mass gives the effective density of states at 300 K, and can lie under the conductivity mass where a band isn't parabolic.", "Values are capped at 50 mₑ. A heavier mass is only rough, and the interpolation's noise can make it far too light.", "Coordinates of k are in the reciprocal axes of the conventional cell.", "The remaining notes are on the crystal's structure and ground state.", "The gap in r²SCAN is typically 20 to 30% too narrow, by our tests."], "values": {"electron_mass_mₑ": 0.48, "electron_masses_by_direction_mₑ": {"at 5° from the normal to the ab plane": 0.46, "along b": 0.48, "at 5° from a": 0.52}, "electron_density_of_states_mass_mₑ": 0.48, "effective_density_of_conduction_states_at_300_K_per_cm3": 8.4e+18, "conduction_bottom_at": "Γ", "distance_to_the_next_conduction_band_eV": 2.99, "hole_mass_mₑ": 13, "hole_masses_by_direction_mₑ": {"at 8° from c": 6.4, "at 8° from the normal to the bc plane": 20, "along b": "over 50"}, "hole_density_of_states_mass_mₑ": 9.9, "effective_density_of_valence_states_at_300_K_per_cm3": 7.8e+20, "valence_top_at": "zone-boundary point k = (0, 1, 0)", "distance_to_the_next_valence_band_eV": 0.14}, "structure": {"cell": {"a": 8.484, "b": 10.625, "c": 5.627, "beta": 114.45}, "sites": [["Na", "4e", 0, 0.1006, 0.25], ["Al", "8f", 0.1285, 0.4212, 0.1554], ["P", "4e", 0, 0.8097, 0.25], ["O", "8f", 0.0857, 0.267, 1.0005], ["O", "8f", 0.1234, 0.4447, 0.4657], ["O", "8f", 0.132, 0.1023, 0.7115]], "relaxed_in": "r²SCAN", "starting_structure": "a calculated one from the Alexandria database"}, "ground_state": {"method": "r²SCAN", "program": "dft", "energy_above_hull_meV_per_atom": 41, "magnetic_order": "none"}, "notes_on_the_results": {"notes": ["Holes, whose edge lies at the zone-boundary point k = (0, 1, 0): 6.42 mₑ at 8° from c, 20.3 at 8° from the normal to the bc plane and 52 along b, with a harmonic mean of 13.4. Their density-of-states mass, with all bands and valleys, is 9.87 mₑ. At the edge's own wavevector, the next band lies 0.48 eV lower. Among the states within 0.1 eV of the edge, that vertical distance falls to about 0.14 eV."]}, "run_times": {"this_property": ["r²SCAN single point with band energies, 5 runs (20 atoms, 36 k-points): from 7 s (bands at 192 k-points) to 22 s (bands at 250 k-points) on 16 vCPUs, summing to 64 s.", "BoltzTraP2, band interpolation and Boltzmann transport (20 atoms, 3 bands, 474 irreducible k-points): 6 s on 4 vCPUs (AMD EPYC).", "Together these used 17 vCPU-minutes."]}}